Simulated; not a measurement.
{"formula": "CuCrTaO6", "space_group": "P4_2nm", "property": "refractive index and optical absorption", "method": {"name": "r²SCAN+U by independent particles, moved to HSE06's gap, without excitons, local fields, phonons or spin–orbit coupling", "program": "dft", "known_error": "We have no test on magnets, and in our tests on 54 other crystals with direct gaps over 1.2 eV, it missed the refractive index measured below the gap by 3% on average."}, "notes": ["HSE06 can hold up moments and open a false gap in a compound that is really a metal, as many with one d electron or a mixed valence are.", "The onsets share the error of HSE06's gap. In our tests on 44 magnetic insulators of 3d metals, HSE06 missed the measured gap, mostly an edge of absorption, by 0.7 eV on average, and was usually too wide.", "The remaining notes are on the crystal's structure and ground state.", "r²SCAN binds monovalent Cu in oxides too weakly against divalent Cu and the metal, by about 0.1 eV for each Cu atom in our test against measurement. So it makes Cu₂O unstable against CuO and Cu, though the real one is stable.", "r²SCAN+U can choose the wrong magnetic order, or give one to a crystal that really has none."], "caution": "Some of these results are doubtful; see the notes after them.", "values": {"refractive_index_at_long_wavelengths": 3.08, "electronic_permittivity": 9.51, "refractive_index_at_589_nm": 3.21, "refractive_index_at_589_nm_by_polarisation": {"across c": 3.24, "along c": 3.15}, "birefringence_at_long_wavelengths": 0.113, "birefringence_at_589_nm": 0.095, "abbe_number": null, "onset_of_direct_absorption_at_1_per_μm_eV": 1.5, "onset_above_band_gap_eV": 0.11, "onset_of_direct_absorption_at_10_per_μm_eV": 1.62, "direct_absorption_at_589_nm_per_μm": 29, "efficiency_of_an_ideal_solar_cell_0.5_μm_thick_by_direct_absorption_percent": 30.3}, "structure": {"cell": {"a": 4.549, "c": 8.952}, "sites": [["Cu", "2a", 0, 0, 0], ["Cr", "2a", 0, 0, 0.3343], ["Ta", "2a", 0, 0, 0.6635], ["O", "4c", 0.1962, 0.1962, 0.4976], ["O", "4c", 0.1942, 0.1942, 0.1742], ["O", "4c", 0.2092, 0.2092, 0.8299]], "relaxed_in": "r²SCAN+U (U = 1 eV on Cr)", "starting_structure": "a calculated one from the Alexandria database"}, "ground_state": {"method": "r²SCAN+U", "program": "dft", "energy_above_hull_meV_per_atom": 75, "magnetic_order": "ferrimagnetic"}, "notes_on_the_results": {"notes": ["Every transition is moved up by 1.14 eV, which makes the least direct gap 1.39 eV, as in HSE06. That is also its band gap.", "The transition across r²SCAN+U's least direct gap, at Γ, is forbidden or nearly so: its Kane energy 2|p|²/m is under 0.01 eV. The first transition at that point whose mean Kane energy is 1 eV or more lies 0.63 eV higher.", "Some polarisation reaches 1 per μm at 1.46 eV, and at 1.62 eV all of them do, a spread of 0.16 eV. By axis, it is first reached at 1.46 eV across c and 1.62 eV along c.", "Up to 8 eV, the mean ε₂, smoothed by 0.1 eV, has peaks of 9.4 at 1.8 eV, 10 at 2.7 eV, 6.4 at 5.2 eV and 6.7 at 7.2 eV.", "Light of 589 nm lies above the direct gap, so the index there is the real part of a complex one, which we haven't tested and which can change fast with the wavelength. The mean index doesn't rise from 656 nm to 486, where it is 3.51 and 3.07, so it has no Abbe number.", "Sunlight (AM1.5G) offers 33.2 mA/cm² above the band gap of 1.39 eV, of which a film 500 nm thick on a mirror, with no reflection at its front, absorbs 30.2. With only the radiative loss of a perfect absorber with that gap, a film's efficiency would be 30.3%. That is as uncertain as the absorption near the edge.", "The shift exceeds the gap that it corrects, so the strength of the absorption near the edge is uncertain. Where that absorption is strong, the index is uncertain too, even at long wavelengths. In a magnet one shift for all transitions is crude, and those within an ion's own shell, which colour many such crystals, are missing.", "The remaining notes are on the crystal's structure and ground state.", "The crystal has moments on Cu, which has no U, and in our tests on such compounds so narrow a gap in r²SCAN+U was typically a seventh of HSE06's."]}, "run_times": {"this_property": ["HSE06 single point with band energies (18 atoms, 75 k-points, bands at 7 k-points, spin-polarised): 74 s on 16 vCPUs (AMD EPYC).", "r²SCAN+U single point with independent-particle optics (18 atoms, 192 k-points, 48-point k-mesh for the optics, 147 bands, k·p interpolation between the k-points, spin-polarised): 1.9 min on 4 vCPUs (AMD EPYC).", "r²SCAN+U single point with independent-particle optics (18 atoms, 192 k-points, 1 k-point for the optics, 41 empty bands, spin-polarised): 1.9 min on 4 vCPUs (AMD EPYC).", "Together these used 35 vCPU-minutes."]}}